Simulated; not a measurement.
{"material": "Si/Si₀.₂₈₁₂₅Ge₀.₇₁₈₇₅ on Si(110)", "family": "junctions of silicon, germanium and tin", "design": {"substrate": "Si", "face": "110", "first": "Si", "second": "Si0.28125Ge0.71875"}, "junction": "Si/Si₀.₂₈₁₂₅Ge₀.₇₁₈₇₅ on Si(110)", "substrate": "Si", "face": "110", "method": "VASP. Each layer is strained to the substrate's lattice and relaxed in r²SCAN+rVV10. Its band edges are HSE06's, plus the shift that spin–orbit coupling gives the valence edge in r²SCAN. A superlattice of the two, relaxed in r²SCAN, lines them up. An alloy's conduction edge is the centre of its lowest unfolded valley. Its valence edge comes from the centre of its cell's three top levels, split again by the standard three-band formula, with its parents' calculated splitting under this strain and the cell's own strength of spin–orbit coupling.", "check_against_measurements": {"summary": "Against 19 measured junctions on (001), the barrier for holes missed by 0.10 eV on average, which passed narrowly. Most were measured by only one laboratory each, 17 have pure silicon as one side, and only three differ in tin, by up to 10%. The four barriers for electrons all join silicon to alloys with at most 35% germanium, so those in germanium-rich or tin alloys are unchecked, as are junctions of germanium with its tin alloys, the (110) face and the gaps.", "properties": {"barrier for holes": {"bar": "met", "least_change_taken_as_resolved": "0.2 eV"}, "barrier for electrons": {"bar": "missed, with only four measured junctions against the six needed, though those were 0.05 eV off on average", "least_change_taken_as_resolved": "0.2 eV"}}}, "limits": "The atoms are at rest and the interfaces abrupt. Each layer is taken as coherent and uniform, whether or not it could be grown so. This method's gaps are mostly too small, by up to about 0.3 eV in cubic III–V compounds, 0.5 in cubic II–VI ones and 0.9 in ZnO, so it can close a narrow gap that is really open. Against the centre of the top levels in cells of 256 atoms, in r²SCAN without spin–orbit coupling, an alloy's valence edge was mostly within 0.04 eV, but up to 0.12 too low in alloys of very unlike anions, whose highest, partly localised level lay up to 0.18 above it. The small cell also mixes the valleys, so the conduction edge can lie 0.3 eV above the cell's lowest level, and is then uncertain by about 0.1.", "definition": "A barrier is the step in energy that a carrier meets in passing from the first layer into the second, as the mean of the superlattice's two interfaces. For electrons it is the second layer's conduction edge less the first's, and for holes the first layer's valence edge less the second's.", "barriers_eV": {"HSE06": {"electrons": 0.122, "holes": -0.736}, "HSE06 with spin–orbit coupling": {"electrons": 0.122, "holes": -0.776}}, "alignment_as_calculated": "of type II, with electrons in the first layer and holes in the second, whose edges lie 0.35 eV apart, though its smaller barrier is near enough to zero for the method's error to change the type", "first_layer": {"material": "Si", "cell": "four atoms", "unstrained_a_by_Vegards_law_A": 5.432, "mean_strain_in_plane_percent": 0.0, "strain_along_growth_axis_percent": -0.0, "mean_tensile_stress_in_plane_GPa": 0.0, "mean_bond_lengths_A": {"Si–Si": 2.352}, "band_gap_eV": {"HSE06": 1.138, "HSE06 with spin–orbit coupling": 1.123}, "HSE06_valleys_above_conduction_edge_eV": {"Δ": [-0.0, -0.0, 0.0], "X": [0.15, 0.15, 0.15], "L": [1.1, 1.1, 1.1, 1.1], "Γ": [2.18]}, "r2SCAN_splitting_of_top_two_valence_bands_eV": 0.0, "structure_before_relaxing": {"cell_A": [[3.841, 0.0, 0.0], [0.0, 5.432, 0.0], [0.0, 0.0, 3.841]], "symbols": ["Si", "Si", "Si", "Si"], "positions_A": [[0.0, 0.0, 0.96], [0.0, 1.358, 2.881], [1.92, 2.716, 2.881], [1.92, 4.074, 0.96]]}, "structure_after_relaxing": {"cell_A": [[3.841, 0.0, 0.0], [0.0, 5.432, 0.0], [0.0, 0.0, 3.841]], "symbols": ["Si", "Si", "Si", "Si"], "positions_A": [[0.0, 0.0, 0.96], [0.0, 1.358, 2.881], [1.92, 2.716, 2.881], [1.92, 4.074, 0.96]]}}, "second_layer": {"material": "Si0.28125Ge0.71875", "cell": "one special quasirandom structure of 32 atoms", "unstrained_a_by_Vegards_law_A": 5.589, "mean_strain_in_plane_percent": -2.81, "strain_along_growth_axis_percent": 1.26, "mean_tensile_stress_in_plane_GPa": -5.5, "mean_bond_lengths_A": {"Ge–Ge": 2.407, "Si–Ge": 2.369, "Si–Si": 2.332}, "band_gap_eV": {"HSE06": 0.524, "HSE06 with spin–orbit coupling": 0.469}, "HSE06_valleys_above_conduction_edge_eV": {"X": [0.49, 0.48, 0.0], "Δ": [0.37, 0.36, 0.03], "L": [0.91, 0.92, 0.36, 0.38], "Γ": [1.39]}, "splitting_of_top_two_valence_bands_from_its_parents_under_this_strain_eV": 0.13, "small_cells_own_highest_level_above_the_valence_edge_eV": -0.004, "structure_before_relaxing": {"cell_A": [[7.682, 0.0, 0.0], [0.0, 10.864, 0.0], [0.0, 0.0, 8.04]], "symbols": ["Si", "Si", "Si", "Ge", "Ge", "Si", "Ge", "Ge", "Ge", "Si", "Ge", "Ge", "Ge", "Ge", "Ge", "Ge", "Ge", "Ge", "Ge", "Si", "Si", "Ge", "Ge", "Ge", "Ge", "Ge", "Ge", "Si", "Ge", "Ge", "Ge", "Si"], "positions_A": [[0.0, 0.0, 1.005], [0.0, 1.358, 3.015], [1.92, 2.716, 3.015], [1.92, 4.074, 1.005], [0.0, 0.0, 5.025], [0.0, 1.358, 7.035], [1.92, 2.716, 7.035], [1.92, 4.074, 5.025], [0.0, 5.432, 1.005], [0.0, 6.79, 3.015], [1.92, 8.148, 3.015], [1.92, 9.506, 1.005], [0.0, 5.432, 5.025], [0.0, 6.79, 7.035], [1.92, 8.148, 7.035], [1.92, 9.506, 5.025], [3.841, 0.0, 1.005], [3.841, 1.358, 3.015], [5.762, 2.716, 3.015], [5.762, 4.074, 1.005], [3.841, 0.0, 5.025], [3.841, 1.358, 7.035], [5.762, 2.716, 7.035], [5.762, 4.074, 5.025], [3.841, 5.432, 1.005], [3.841, 6.79, 3.015], [5.762, 8.148, 3.015], [5.762, 9.506, 1.005], [3.841, 5.432, 5.025], [3.841, 6.79, 7.035], [5.762, 8.148, 7.035], [5.762, 9.506, 5.025]]}, "structure_after_relaxing": {"cell_A": [[7.682, 0.0, 0.0], [0.0, 10.864, 0.0], [0.0, 0.0, 8.004]], "symbols": ["Si", "Si", "Si", "Ge", "Ge", "Si", "Ge", "Ge", "Ge", "Si", "Ge", "Ge", "Ge", "Ge", "Ge", "Ge", "Ge", "Ge", "Ge", "Si", "Si", "Ge", "Ge", "Ge", "Ge", "Ge", "Ge", "Si", "Ge", "Ge", "Ge", "Si"], "positions_A": [[-0.023, 0.041, 1.004], [0.011, 1.336, 2.973], [1.897, 2.683, 3.0], [1.913, 4.023, 1.032], [-0.027, 0.053, 5.0], [-0.011, 1.318, 7.032], [1.891, 2.695, 7.004], [1.903, 4.022, 4.97], [-0.024, 5.449, 1.032], [-0.014, 6.79, 3.001], [1.891, 8.154, 2.999], [1.882, 9.515, 1.004], [-0.0, 5.471, 4.97], [-0.009, 6.776, 7.003], [1.916, 8.174, 7.006], [1.932, 9.518, 4.999], [3.862, -0.006, 1.007], [3.829, 1.333, 3.024], [5.787, 2.722, 2.973], [5.769, 4.05, 1.006], [3.868, -0.002, 4.995], [3.853, 1.316, 6.981], [5.793, 2.729, 7.032], [5.778, 4.043, 4.999], [3.865, 5.415, 1.005], [3.854, 6.786, 2.995], [5.791, 8.208, 3.002], [5.796, 9.522, 1.007], [3.84, 5.434, 4.999], [3.851, 6.778, 7.011], [5.767, 8.225, 7.003], [5.753, 9.522, 4.996]]}}, "superlattice_before_relaxing": {"cell_A": [[7.682, 0.0, 0.0], [0.0, 10.864, 0.0], [0.0, 0.0, 31.372]], "symbols": ["Si", "Si", "Si", "Si", "Si", "Si", "Si", "Si", "Si", "Si", "Si", "Si", "Si", "Si", "Si", "Si", "Si", "Si", "Si", "Si", "Si", "Si", "Si", "Si", "Si", "Si", "Si", "Si", "Si", "Si", "Si", "Si", "Si", "Si", "Si", "Si", "Si", "Si", "Si", "Si", "Si", "Si", "Si", "Si", "Si", "Si", "Si", "Si", "Si", "Si", "Si", "Si", "Si", "Si", "Si", "Si", "Si", "Si", "Si", "Si", "Si", "Si", "Si", "Si", "Si", "Si", "Si", "Ge", "Ge", "Si", "Ge", "Ge", "Ge", "Si", "Ge", "Ge", "Ge", "Ge", "Ge", "Ge", "Ge", "Ge", "Ge", "Si", "Si", "Ge", "Ge", "Ge", "Ge", "Ge", "Ge", "Si", "Ge", "Ge", "Ge", "Si", "Si", "Si", "Si", "Ge", "Ge", "Si", "Ge", "Ge", "Ge", "Si", "Ge", "Ge", "Ge", "Ge", "Ge", "Ge", "Ge", "Ge", "Ge", "Si", "Si", "Ge", "Ge", "Ge", "Ge", "Ge", "Ge", "Si", "Ge", "Ge", "Ge", "Si"], "positions_A": [[0.0, 0.0, 0.96], [0.0, 1.358, 2.881], [1.92, 2.716, 2.881], [1.92, 4.074, 0.96], [0.0, 0.0, 4.801], [0.0, 1.358, 6.722], [1.92, 2.716, 6.722], [1.92, 4.074, 4.801], [0.0, 0.0, 8.642], [0.0, 1.358, 10.563], [1.92, 2.716, 10.563], [1.92, 4.074, 8.642], [0.0, 0.0, 12.483], [0.0, 1.358, 14.404], [1.92, 2.716, 14.404], [1.92, 4.074, 12.483], [0.0, 5.432, 0.96], [0.0, 6.79, 2.881], [1.92, 8.148, 2.881], [1.92, 9.506, 0.96], [0.0, 5.432, 4.801], [0.0, 6.79, 6.722], [1.92, 8.148, 6.722], [1.92, 9.506, 4.801], [0.0, 5.432, 8.642], [0.0, 6.79, 10.563], [1.92, 8.148, 10.563], [1.92, 9.506, 8.642], [0.0, 5.432, 12.483], [0.0, 6.79, 14.404], [1.92, 8.148, 14.404], [1.92, 9.506, 12.483], [3.841, 0.0, 0.96], [3.841, 1.358, 2.881], [5.762, 2.716, 2.881], [5.762, 4.074, 0.96], [3.841, 0.0, 4.801], [3.841, 1.358, 6.722], [5.762, 2.716, 6.722], [5.762, 4.074, 4.801], [3.841, 0.0, 8.642], [3.841, 1.358, 10.563], [5.762, 2.716, 10.563], [5.762, 4.074, 8.642], [3.841, 0.0, 12.483], [3.841, 1.358, 14.404], [5.762, 2.716, 14.404], [5.762, 4.074, 12.483], [3.841, 5.432, 0.96], [3.841, 6.79, 2.881], [5.762, 8.148, 2.881], [5.762, 9.506, 0.96], [3.841, 5.432, 4.801], [3.841, 6.79, 6.722], [5.762, 8.148, 6.722], [5.762, 9.506, 4.801], [3.841, 5.432, 8.642], [3.841, 6.79, 10.563], [5.762, 8.148, 10.563], [5.762, 9.506, 8.642], [3.841, 5.432, 12.483], [3.841, 6.79, 14.404], [5.762, 8.148, 14.404], [5.762, 9.506, 12.483], [7.659, 0.041, 16.368], [0.011, 1.336, 18.337], [1.897, 2.683, 18.364], [1.913, 4.023, 16.396], [7.655, 0.053, 20.364], [7.671, 1.318, 22.396], [1.891, 2.695, 22.368], [1.903, 4.022, 20.334], [7.658, 5.449, 16.396], [7.668, 6.79, 18.365], [1.891, 8.154, 18.363], [1.882, 9.515, 16.368], [7.682, 5.471, 20.334], [7.673, 6.776, 22.367], [1.916, 8.174, 22.37], [1.932, 9.518, 20.363], [3.862, 10.858, 16.371], [3.829, 1.333, 18.388], [5.787, 2.722, 18.337], [5.769, 4.05, 16.37], [3.868, 10.862, 20.359], [3.853, 1.316, 22.345], [5.793, 2.729, 22.396], [5.778, 4.043, 20.363], [3.865, 5.415, 16.369], [3.854, 6.786, 18.359], [5.791, 8.208, 18.366], [5.796, 9.522, 16.371], [3.84, 5.434, 20.363], [3.851, 6.778, 22.375], [5.767, 8.225, 22.367], [5.753, 9.522, 20.36], [7.659, 0.041, 24.371], [0.011, 1.336, 26.341], [1.897, 2.683, 26.368], [1.913, 4.023, 24.4], [7.655, 0.053, 28.368], [7.671, 1.318, 30.4], [1.891, 2.695, 30.372], [1.903, 4.022, 28.338], [7.658, 5.449, 24.4], [7.668, 6.79, 26.369], [1.891, 8.154, 26.367], [1.882, 9.515, 24.372], [7.682, 5.471, 28.337], [7.673, 6.776, 30.371], [1.916, 8.174, 30.374], [1.932, 9.518, 28.367], [3.862, 10.858, 24.375], [3.829, 1.333, 26.392], [5.787, 2.722, 26.341], [5.769, 4.05, 24.373], [3.868, 10.862, 28.363], [3.853, 1.316, 30.348], [5.793, 2.729, 30.4], [5.778, 4.043, 28.366], [3.865, 5.415, 24.373], [3.854, 6.786, 26.363], [5.791, 8.208, 26.369], [5.796, 9.522, 24.374], [3.84, 5.434, 28.366], [3.851, 6.778, 30.379], [5.767, 8.225, 30.371], [5.753, 9.522, 28.364]]}, "superlattice_after_relaxing": {"cell_A": [[7.682, 0.0, 0.0], [0.0, 10.864, 0.0], [0.0, 0.0, 31.372]], "symbols": ["Si", "Si", "Si", "Si", "Si", "Si", "Si", "Si", "Si", "Si", "Si", "Si", "Si", "Si", "Si", "Si", "Si", "Si", "Si", "Si", "Si", "Si", "Si", "Si", "Si", "Si", "Si", "Si", "Si", "Si", "Si", "Si", "Si", "Si", "Si", "Si", "Si", "Si", "Si", "Si", "Si", "Si", "Si", "Si", "Si", "Si", "Si", "Si", "Si", "Si", "Si", "Si", "Si", "Si", "Si", "Si", "Si", "Si", "Si", "Si", "Si", "Si", "Si", "Si", "Si", "Si", "Si", "Ge", "Ge", "Si", "Ge", "Ge", "Ge", "Si", "Ge", "Ge", "Ge", "Ge", "Ge", "Ge", "Ge", "Ge", "Ge", "Si", "Si", "Ge", "Ge", "Ge", "Ge", "Ge", "Ge", "Si", "Ge", "Ge", "Ge", "Si", "Si", "Si", "Si", "Ge", "Ge", "Si", "Ge", "Ge", "Ge", "Si", "Ge", "Ge", "Ge", "Ge", "Ge", "Ge", "Ge", "Ge", "Ge", "Si", "Si", "Ge", "Ge", "Ge", "Ge", "Ge", "Ge", "Si", "Ge", "Ge", "Ge", "Si"], "positions_A": [[-0.001, 0.006, 0.968], [0.001, 1.365, 2.887], [1.92, 2.718, 2.895], [1.92, 4.081, 0.983], [0.001, 0.0, 4.805], [-0.0, 1.359, 6.727], [1.921, 2.716, 6.729], [1.921, 4.078, 4.812], [0.0, 0.003, 8.65], [0.001, 1.362, 10.572], [1.921, 2.72, 10.569], [1.92, 4.076, 8.648], [-0.002, -0.003, 12.49], [-0.008, 1.354, 14.411], [1.913, 2.694, 14.388], [1.92, 4.079, 12.49], [-0.002, 5.42, 0.991], [0.001, 6.792, 2.895], [1.919, 8.146, 2.9], [1.919, 9.528, 1.007], [0.0, 5.433, 4.813], [0.0, 6.793, 6.73], [1.92, 8.15, 6.73], [1.921, 9.508, 4.814], [0.0, 5.433, 8.647], [0.001, 6.793, 10.564], [1.921, 8.15, 10.561], [1.92, 9.51, 8.646], [-0.003, 5.429, 12.478], [-0.005, 6.797, 14.383], [1.913, 8.13, 14.369], [1.921, 9.512, 12.475], [3.842, -0.011, 0.998], [3.841, 1.367, 2.896], [5.763, 2.715, 2.904], [5.763, 4.08, 0.999], [3.841, 0.0, 4.809], [3.842, 1.359, 6.728], [5.762, 2.717, 6.731], [5.762, 4.078, 4.816], [3.841, 0.001, 8.646], [3.841, 1.361, 10.563], [5.761, 2.716, 10.567], [5.762, 4.076, 8.649], [3.844, 0.001, 12.48], [3.848, 1.378, 14.381], [5.768, 2.721, 14.397], [5.762, 4.079, 12.481], [3.844, 5.417, 0.995], [3.841, 6.795, 2.895], [5.764, 8.144, 2.888], [5.764, 9.523, 0.987], [3.842, 5.435, 4.813], [3.842, 6.794, 6.73], [5.762, 8.151, 6.729], [5.762, 9.507, 4.806], [3.841, 5.432, 8.646], [3.84, 6.791, 10.563], [5.761, 8.147, 10.569], [5.762, 9.509, 8.65], [3.844, 5.435, 12.483], [3.847, 6.81, 14.386], [5.77, 8.16, 14.413], [5.761, 9.509, 12.487], [7.661, 0.034, 16.36], [0.011, 1.328, 18.328], [1.896, 2.681, 18.348], [1.913, 4.015, 16.373], [7.653, 0.054, 20.358], [7.67, 1.315, 22.39], [1.889, 2.694, 22.36], [1.902, 4.017, 20.321], [7.659, 5.46, 16.364], [7.667, 6.788, 18.346], [1.893, 8.157, 18.34], [1.884, 9.494, 16.319], [7.681, 5.472, 20.319], [7.672, 6.772, 22.359], [1.916, 8.173, 22.361], [1.932, 9.517, 20.348], [3.861, 10.869, 16.331], [3.828, 1.323, 18.37], [5.786, 2.722, 18.311], [5.768, 4.045, 16.33], [3.868, 10.862, 20.349], [3.853, 1.314, 22.337], [5.793, 2.729, 22.386], [5.778, 4.038, 20.345], [3.863, 5.431, 16.332], [3.855, 6.781, 18.342], [5.789, 8.212, 18.355], [5.794, 9.506, 16.343], [3.84, 5.431, 20.349], [3.85, 6.774, 22.366], [5.766, 8.223, 22.359], [5.752, 9.521, 20.352], [7.658, 0.04, 24.364], [0.011, 1.331, 26.333], [1.895, 2.678, 26.364], [1.913, 4.02, 24.396], [7.657, 0.057, 28.364], [7.68, 1.322, 30.394], [1.898, 2.718, 30.39], [1.903, 4.015, 28.334], [7.657, 5.447, 24.398], [7.666, 6.787, 26.369], [1.89, 8.153, 26.37], [1.881, 9.513, 24.369], [7.685, 5.476, 28.345], [7.679, 6.769, 30.395], [1.923, 8.192, 30.412], [1.931, 9.512, 28.378], [3.863, 10.858, 24.372], [3.829, 1.33, 26.395], [5.788, 2.721, 26.339], [5.769, 4.047, 24.368], [3.865, 10.861, 28.371], [3.845, 1.295, 30.374], [5.786, 2.722, 30.408], [5.778, 4.04, 28.371], [3.865, 5.414, 24.37], [3.856, 6.786, 26.363], [5.792, 8.211, 26.364], [5.796, 9.52, 24.367], [3.837, 5.432, 28.369], [3.844, 6.758, 30.398], [5.759, 8.213, 30.362], [5.753, 9.52, 28.361]]}, "run_times": ["r²SCAN+rVV10 relaxation of a strained layer in VASP, 2 runs (4 to 32 atoms): 40 to 1,682 s each on 16 vCPUs (AMD EPYC, Intel Xeon).", "r²SCAN and HSE06 levels of a strained layer in VASP, 2 runs (4 to 32 atoms): 31 to 3,248 s each on 16 vCPUs (AMD EPYC, Intel Xeon).", "r²SCAN levels of a strained layer, without and with spin–orbit coupling, in VASP, 2 runs (4 to 32 atoms): 21 to 1,026 s each on 16 vCPUs (AMD EPYC, Intel Xeon).", "r²SCAN relaxation of the superlattice in VASP (128 atoms): 944 s on 60 vCPUs (AMD EPYC)."]}